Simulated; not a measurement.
{"formula": "Cu2InSn", "space_group": "Pmm2", "property": "Mössbauer parameters", "of": {"nucleus": "119Sn"}, "method": {"name": "r²SCAN", "program": "dft", "known_error": "In our tests its isomer shifts missed 27 measured ones by 0.12 mm/s on average, and its splittings were typically a quarter off, and too large for tin(II)."}, "notes": ["The parameters are for atoms at rest. Velocities are for the γ ray of 23.87 keV. The splitting has the sign of eQVzz, for the excited level's tabulated quadrupole moment Q of −132 mb (Stone, IAEA, INDC(NDS)-0833, 2021). A site's number counts its element's sites in the structure's order.", "The isomer shift is against CaSnO₃ or SnO₂, from the density at the nucleus by a straight line that is fitted to the measured shifts of 27 sites. How well it ranks similar crystals hasn't been tested.", "Spin–orbit coupling is left out, which can move the gradients at and beside In and Sn. In our tests it moved some heavy elements' by next to nothing, and Bi's in Bi₂Se₃ by over half.", "The remaining notes are on the crystal's structure and ground state.", "r²SCAN puts grey tin, the reference for Sn, about 0.1 eV per atom too far below white tin, the metal (against the real difference in Mehl et al., arXiv:2010.07168). So a metal's formation energy can be about 0.1 eV too high for each Sn atom, as our fit to measured intermetallics also finds, with a wide scatter. That changes its energy above the hull only where elemental Sn is a competing phase."], "structure": {"cell": {"a": 4.52, "b": 5.333, "c": 9.28}, "sites": [["Cu", "1a", 0, 0, 0], ["Cu", "1b", 0, 0.5, 0.4972], ["Cu", "2g", 0, 0.2479, 0.7495], ["Cu", "2g", 0, 0.2498, 0.2492], ["In", "1c", 0.5, 0, 0.1667], ["In", "1c", 0.5, 0, 0.8354], ["In", "1d", 0.5, 0.5, 0.3307], ["Sn", "1a", 0, 0, 0.4973], ["Sn", "1b", 0, 0.5, 0.0007], ["Sn", "1d", 0.5, 0.5, 0.6646]], "relaxed_in": "r²SCAN", "starting_structure": "a calculated one, made by putting other elements into a structure from the Materials Project or the Crystallography Open Database and relaxing it with the learned potential PET-OMat"}, "values": {"sites": {"Sn1": {"isomer_shift_mm_per_s": 2.27, "quadrupole_splitting_mm_per_s": -2.78, "Vzz_1e21_V_per_m2": 33.6, "asymmetry": 0.01, "Vzz_axis": "along a"}, "Sn2": {"isomer_shift_mm_per_s": 2.28, "quadrupole_splitting_mm_per_s": -2.82, "Vzz_1e21_V_per_m2": 34.1, "asymmetry": 0.03, "Vzz_axis": "along a"}, "Sn3": {"isomer_shift_mm_per_s": 2.04, "quadrupole_splitting_mm_per_s": 0.58, "Vzz_1e21_V_per_m2": -6.93, "asymmetry": 0.11, "Vzz_axis": "along a"}}, "mean_isomer_shift_mm_per_s": 2.2}, "ground_state": {"method": "r²SCAN", "program": "dft", "energy_above_hull_meV_per_atom": 64, "magnetic_order": "none"}, "notes_on_the_results": {"notes": ["At Sn3, a coarser mesh of k-points changes the quadrupole splitting by 0.04 mm/s.", "By Löwdin's projections, Sn1's valence shell holds 1.65 s and 2.75 p electrons, of which the p orbital along the axis of Vzz holds 0.62 electrons, and the two across it 1.07 each on average; Sn2's valence shell holds 1.65 s and 2.73 p electrons, of which the p orbital along the axis of Vzz holds 0.60 electrons, and the two across it 1.06 each on average; Sn3's valence shell holds 1.50 s and 2.94 p electrons, of which the p orbital along the axis of Vzz holds 1.12 electrons, and the two across it 0.91 each on average. These counts move charge from anions to cations, so they compare only between sites with like neighbours, and to about 0.03 electron. In our tests such counts followed large changes of a gradient, but not always those of about 10%. In a few test crystals an s electron was worth about +3.6 mm/s of shift, and a p electron −0.4.", "The remaining notes are on the crystal's structure and ground state.", "Another structure of this formula, one from Alexandria in space group Pmmn, lies 36 meV per atom below the crystal."]}, "run_times": {"this_property": ["r²SCAN single point with electric field gradients (12 atoms, 800 k-points): 62 s on 16 vCPUs (Intel Xeon).", "r²SCAN single point with electric field gradients (12 atoms, 392 k-points): 1.9 min on 4 vCPUs (Intel Xeon).", "r²SCAN single point (12 atoms, 392 k-points): 2.8 min on 4 vCPUs (Intel Xeon).", "Together these used 35 vCPU-minutes."]}}